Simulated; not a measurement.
{"material": "amorphous Al₅₈Mg₂₁Ti₂₁ oxide", "nominal_atomic_percent": {"Al": 23.2, "Mg": 8.4, "O": 60.0, "Ti": 8.4}, "how_its_cells_were_made": "The learned potential PET-MAD-S 1.6 cooled 6 melts of about 102 atoms (starting temperature 3200 to 3600 K) at 71 to 79 K/ps, with its pressure corrected to DFT's, to 45% of their starting temperature, and then to 300 K in a few ps. VASP, in r²SCAN+rVV10 without spin, then relaxed each glass's atoms and volume at 0 K. Springs kept the hot anions from pairing. So fast a quench leaves more disorder than a real glass has, and the composition may really crystallise or unmix.", "cell": "Number 3 of 6. One cell's values scatter about the glass's.", "atoms_in_the_cell": {"Al": 24, "Mg": 9, "O": 63, "Ti": 9}, "structure": {"method": "A learned potential's quench, last relaxed in r²SCAN+rVV10 by our DFT code.", "cubic_cell_side_angstrom": 10.436, "positions_angstrom": {"Al": [[6.65, 10.36, 6.19], [4.31, 1.35, 7.47], [0.24, 0.44, 0.99], [3.45, 8.81, 2.29], [2.21, 3.54, 0.24], [8.05, 7.71, 10.24], [3.63, 3.83, 7.69], [0.96, 1.4, 8.25], [8.53, 8.57, 7.2], [10.32, 6.81, 9.37], [9.81, 3.82, 9.34], [5.48, 7.02, 2.26], [6.48, 10.43, 9.2], [4.17, 5.18, 0.15], [6.63, 3.33, 8.98], [6.22, 3.14, 6.33], [4.21, 9.41, 5.19], [3.14, 3.32, 4.85], [6.19, 7.54, 5.31], [10.42, 6.89, 5.08], [2.78, 7.64, 9.17], [0.64, 7.86, 1.43], [6.62, 9.59, 1.57], [8.08, 7.22, 2.94]], "Mg": [[5.62, 6.18, 8.56], [9.19, 1.25, 6.12], [10.05, 4.94, 1.64], [1.72, 10.12, 3.97], [6.33, 1.72, 3.36], [8.26, 5.73, 7.45], [3.36, 1.32, 2.31], [7.13, 5.21, 0.6], [0.36, 4.15, 6.6]], "O": [[1.38, 7.32, 10.18], [3.72, 10.08, 3.58], [7.14, 9.29, 10.36], [3.68, 7.03, 2.69], [8.47, 9.8, 5.87], [10.11, 9.24, 1.04], [4.43, 7.59, 5.66], [9.45, 7.82, 3.95], [0.87, 6.26, 2.31], [3.2, 2.09, 0.47], [8.61, 5.49, 2.96], [6.45, 6.74, 3.78], [10.39, 0.4, 4.31], [4.19, 6.83, 9.83], [10.04, 5.34, 8.39], [6.09, 9.25, 4.89], [6.99, 3.34, 2.15], [10.3, 2.74, 8.04], [2.35, 4.25, 6.41], [1.72, 6.44, 4.86], [6.81, 3.81, 4.69], [4.57, 2.68, 3.26], [7.12, 1.61, 6.37], [7.44, 7.25, 6.51], [1.08, 0.85, 9.9], [2.68, 1.79, 8.0], [7.15, 7.05, 1.35], [0.33, 0.17, 7.2], [0.5, 3.84, 0.22], [9.18, 1.37, 1.07], [3.03, 4.32, 9.31], [9.92, 2.87, 5.28], [3.24, 9.93, 0.88], [4.06, 4.96, 4.35], [7.22, 4.1, 7.47], [4.49, 5.37, 7.19], [7.06, 9.61, 7.78], [2.46, 9.32, 8.63], [4.74, 0.34, 9.01], [5.33, 5.32, 1.75], [4.44, 2.79, 5.98], [9.83, 3.38, 2.88], [7.94, 0.97, 3.94], [9.24, 8.12, 8.8], [5.19, 8.69, 1.87], [6.33, 0.86, 1.6], [2.21, 1.76, 4.7], [1.85, 3.91, 3.65], [7.82, 9.02, 2.68], [5.15, 2.79, 8.12], [5.67, 4.54, 9.86], [9.49, 6.64, 0.5], [7.05, 1.65, 9.54], [1.28, 1.2, 2.27], [4.8, 0.13, 6.38], [2.3, 7.08, 7.52], [8.2, 3.75, 10.12], [2.4, 9.32, 5.68], [2.91, 4.74, 1.36], [9.55, 5.37, 5.52], [7.37, 6.44, 9.22], [10.32, 7.96, 6.52], [1.7, 8.71, 2.57]], "Ti": [[0.67, 2.24, 3.78], [3.07, 0.5, 9.91], [5.47, 4.27, 3.3], [8.84, 9.9, 4.01], [1.36, 9.05, 7.08], [2.39, 5.65, 3.04], [8.77, 4.13, 4.19], [7.63, 2.1, 0.89], [3.17, 6.22, 6.13]]}}, "density": {"method": "The volume that VASP's r²SCAN+rVV10 gave after the learned potential's quench.", "known_error": "It was 4% from the measured density (root mean square) in 45 oxide glasses and dense films.", "g_per_cm3": 3.37}, "thermal_conductivity": {"method": "Calculated by the harmonic theory of Allen and Feldman, in r²SCAN+rVV10 without spin, by our plane-wave PAW DFT code. That relaxed the cell's atoms again at its volume, to 0.003 eV/Å, and found its force constants by perturbation theory, at 500 eV and Γ. They were interpolated to 4×4×4 wavevectors, with the long-ranged forces of the Born charges. A mode's diffusivity sums its couplings to the others by the heat flux, and we gave that sum's delta function a Gaussian's standard deviation of 1.3 meV, which is four spacings of the lower half of the modes. The modes have Bose–Einstein statistics, and the structure is frozen at every temperature. Anharmonicity, the long free paths of sound waves, any electrons' heat and a film's interfaces are left out.", "known_error": "It usually reads low, and it failed its check on films. For about 55 bulk oxide glasses at room temperature, it gave a median 0.8 of the measured value, and 0.65 to 1.1 for eight in ten. About a quarter of those were measured as diffusivities, which we multiplied by our own heat capacities. For 19 oxide and nitride films the median was 0.8 too, but that range was 0.5 to 1.6, and it predicted the changes between one laboratory's films no better than assuming none. In–Zn and In–Ga–Zn oxides read 0.45 to 0.75, and no oxide of Hf or Zr could be checked. Other temperatures are nearly unchecked, and the cold values can be much lower still, as Si₃N₄'s was at 100 K.", "at_300_k_w_per_m_k": 1.46, "along_x_y_and_z_at_300_k_w_per_m_k": [1.53, 1.42, 1.44], "by_temperature_w_per_m_k": {"100 K": 0.579, "150 K": 0.906, "200 K": 1.15, "250 K": 1.33, "300 K": 1.46, "400 K": 1.63, "500 K": 1.72, "600 K": 1.78}}, "dielectric_response": {"method": "Perturbation theory in r²SCAN+rVV10 by our DFT code, on a shifted 2×2×2 mesh, with the ions' part from the harmonic modes at Γ. One soft mode can dominate that part in a cell.", "known_error": "These weren't themselves checked against measurements. In 356 oxide cells both constants were a median 2% above those of a method in VASP, whose static constant erred by about 25% against measured oxides. That one was 1.6 to 1.8 times too high for five of nine films with much La or Zr, and only 0.4 to 0.6 of the four highest measured constants, those of Nb₂O₅, SrTa₂O₆, LaLuO₃ and a bismuth borate.", "electronic_dielectric_constant": 3.43, "static_dielectric_constant": 14.2, "mean_born_charges_e": {"Al": 2.91, "Mg": 2.1, "O": -2.03, "Ti": 4.36}}, "run_times": ["r²SCAN+rVV10 relaxation, perturbation theory with a field and Allen–Feldman sums in our DFT code (105 atoms): 522 s on 16 vCPUs (AMD EPYC)."]}